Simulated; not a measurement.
{"formula": "Zr4GaSi", "space_group": "P4/mcc", "property": "plasma frequency and Fermi velocity", "method": {"name": "r²SCAN", "program": "The DFT code and BoltzTraP2 26.3.1", "known_error": "In our tests on 28 metals, its plasma frequencies missed the measured ones by 13% in the median and were mostly too high, most of all in the magnets Fe and FeSn, at 1.7 and 2.6 times the measured."}, "notes": ["BoltzTraP2 interpolated the bands from 1440 irreducible k-points. The sums over the Fermi surface are at 300 K, without spin–orbit coupling. The plasma frequency is Drude's, unscreened. All electrons are taken to have one mean free path λ, which isn't calculated. Correlations that make electrons heavier are left out."], "values": {"plasma_frequency_eV": 3.56, "rms_fermi_velocity_1e5_m_per_s": 3.63, "resistivity_times_mean_free_path_1e-16_ohm_m2": 14.9, "lowest_plasma_frequency_eV": 3.23, "highest_plasma_frequency_eV": 4.13, "resistivity_times_mean_free_path_along_best_axis_1e-16_ohm_m2": 12.1, "resistivity_times_mean_free_path_along_worst_axis_1e-16_ohm_m2": 16.9}, "structure": {"cell": {"a": 6.668, "c": 5.364}, "sites": [["Zr", "8m", 0.1588, 0.3478, 0], ["Ga", "2a", 0, 0, 0.25], ["Si", "2c", 0.5, 0.5, 0.25]], "relaxed_in": "r²SCAN", "starting_structure": "a calculated one from the Alexandria database"}, "ground_state": {"method": "r²SCAN", "program": "dft", "energy_above_hull_meV_per_atom": 1, "magnetic_order": "none"}, "notes_on_the_results": {"notes": ["The plasma frequency is 3.23 eV in the ab plane and 4.13 along c, with a root mean square of 3.56. On their own k-mesh, these sums have 0.73 states per eV and atom at the Fermi level.", "The resistivity times λ is 16.9 × 10⁻¹⁶ Ω m² in the ab plane and 12.1 along c, with a harmonic mean of 14.9."]}, "run_times": {"this_property": ["r²SCAN single point with band energies (12 atoms, 180 k-points, bands at 42 k-points): 16 s on 4 vCPUs (AMD EPYC).", "r²SCAN single point with band energies, 8 runs (12 atoms, 180 k-points): from 10 s (bands at 100 k-points) to 43 s (bands at 1,440 k-points) on 16 vCPUs (AMD EPYC), summing to 2.8 min.", "BoltzTraP2, band interpolation and Boltzmann transport, 5 runs (12 atoms): from 2 s (9 bands, 42 irreducible k-points) to 14 s (11 bands, 1,440 irreducible k-points) on 4 vCPUs (AMD EPYC), summing to 25 s.", "Together these used 47 vCPU-minutes."]}}